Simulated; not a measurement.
{"formula": "RhGa", "space_group": "Pm-3m", "property": "relaxed structure and ground state", "method": {"name": "optB86b-vdW", "program": "VASP 6.6.1", "in_general": "The crystal is relaxed with density functional theory in VASP, a plane-wave PAW code, using optB86b-vdW, a nonlocal van der Waals functional, with spin. DFT starts from a learned potential's guess (PET-MAD or PET-OMat) where that lies near the starting structure, and from the starting structure too where the guess goes far. A few collinear magnetic orders are tried wherever a moment survives, and the relaxation keeps the starting symmetry unless such an order lowers it. All this is at 0 K, for perfectly ordered crystals, without zero-point energy, spin–orbit coupling or a Hubbard U. VASP gives the energies, forces and stresses, and our own optimiser moves the atoms and the cell, with the stress corrected for the finite cutoff."}, "structure": {"cell": {"a": 3.018}, "sites": [["Rh", "1a", 0, 0, 0], ["Ga", "1b", 0.5, 0.5, 0.5]], "relaxed_in": "optB86b-vdW", "starting_structure": "a measured one from the Crystallography Open Database", "before_relaxation": {"space_group": "Pm-3m", "cell": {"a": 3.003}, "sites": [["Rh", "1a", 0, 0, 0], ["Ga", "1b", 0.5, 0.5, 0.5]]}}, "values": {"volume_Å3_per_atom": 13.74, "density_g_per_cm3": 10.43, "formation_energy_eV_per_atom": -0.656, "band_gap_eV": 0.0, "magnetic_order": "none"}, "measured": ["Measured at an unlisted temperature: a = 3.003 Å (Schulz et al., Journal of Phase Equilibria, 1991; COD 1540930). The relaxed volume is 1.5% larger."], "notes_on_the_results": {"notes": ["Relaxed RhGa: space group Pm-3m, 2 atoms in the primitive cell, 13.74 Å³ per atom, 10.43 g/cm³", "Neighbours: Rh has 8 Ga at 2.61 Å and 6 Rh at 3.02 Å. Ga has 8 Rh at 2.61 Å and 6 Ga at 3.02 Å.", "Formation energy: −0.656 eV per atom, from fcc Rh (space group Fm-3m) and α-Ga (space group Cmce).", "Magnetism: no moments. No lower state came from starting with parallel spins.", "Band gap (optB86b-vdW): none, so it is a metal. The density of states at the Fermi level, averaged over about 0.1 eV, is 0.33 per eV per atom."]}, "run_times": {"this_calculation": ["VASP, optB86b-vdW single point, 3 runs (2 atoms, light settings): from 11 s (1,458 k-points) to 18 s (1,458 k-points, spin-polarised) on 16 vCPUs, summing to 45 s.", "The learned potential PET-OMat, finite-difference Hessian to precondition DFT's relaxation, 2 runs (2 atoms): 7 to 10 s each on 4 vCPUs (Intel Xeon).", "VASP, optB86b-vdW relaxation, 2 runs (2 atoms, 3 steps): 34 s (13×13×13 k-mesh) and 55 s (4,000 k-points) on 16 vCPUs.", "VASP, optB86b-vdW single point with band energies (2 atoms, 1,458 k-points, bands at 140 k-points): 28 s on 16 vCPUs (AMD EPYC).", "Together these used 44 vCPU-minutes."]}}